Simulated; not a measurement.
{"formula": "CdGeP2", "space_group": "I-42d", "property": "point defect", "of": {"defect": "Sb on Ge's site"}, "method": {"name": "DD-RSH-CAM supercell at one k-point, with the atoms held where r²SCAN left them after a search in PBEsol, and corrected for its size", "program": "VASP 6.6.1, with our DFT code for the band gap and the permittivities, and pydefect 0.10.1 for the correction", "known_error": "Seventeen donors' levels were 0.19 eV from measured ones on average, but the six deeper than 0.1 eV were 0.4 off and the worst 1.7."}, "notes": ["Charges from +1 to −1 were calculated, in a supercell of 48 atoms whose images lie 10.6 Å apart. There, at one mean-value k-point, away from Γ, VASP relaxed eight defect structures with PBEsol, and then, with r²SCAN, the best at each charge that the defect held. A relaxation stops, often at its first step in the second functional, once it is predicted to gain under 4 meV more in the first or 8 meV in the second, and that gain is counted. One that runs out of steps may have up to 50 meV left. The size correction (after Kumagai and Oba) uses a static permittivity of 13.2 to 13.3 by axis.", "Only the nearest neighbours are listed, so longer bonds may be left out.", "The remaining notes are on the crystal's structure and ground state.", "The gap in r²SCAN is typically 20 to 30% too narrow, by our tests."], "caution": "Some of these results are doubtful; see the notes after them.", "structure": {"cell": {"a": 5.76, "c": 10.828}, "sites": [["Cd", "4a", 0, 0, 0], ["Ge", "4b", 0, 0, 0.5], ["P", "8d", 0.2834, 0.25, 0.125]], "relaxed_in": "r²SCAN", "starting_structure": "a measured one from the Crystallography Open Database"}, "values": {"host_band_gap_eV": 1.71, "stable_charges": [1, 0, -1], "transition_levels": [{"charges": "+1/0", "above_valence_band_eV": 1.57, "below_conduction_band_eV": 0.13}, {"charges": "0/-1", "above_valence_band_eV": 1.6, "below_conduction_band_eV": 0.11}]}, "ground_state": {"method": "r²SCAN", "program": "our DFT code", "energy_above_hull_meV_per_atom": 0, "magnetic_order": "none"}, "notes_on_the_results": {"notes": ["VASP then ran DD-RSH-CAM on three of the defect's structures and on the perfect cell, with the atoms held. Those are the states that were stable in r²SCAN or might become so, and the hybrid hasn't tested any other charge. The valence-band top is the perfect cell's highest level, moved by r²SCAN's step from its k-point to the true top, and the gap of 1.7 eV is DD-RSH-CAM's by our DFT code. DD-RSH-CAM's share of exact exchange falls from 100% at short range to 9% at long range, which is the inverse of the crystal's electronic permittivity, and is half way between at 0.4 Å.", "As the Fermi level rises through the gap, the defect's charge goes from +1 to 0, then −1. (+1/0) lies 1.57 eV above the valence-band top and 0.13 eV below the conduction-band bottom. (0/−1) lies 1.60 eV above the valence-band top and 0.11 eV below the conduction-band bottom.", "Counting from the valence-band top, the study from r²SCAN's energies, in HSE06's gap of 1.7 eV, has (+1/0) at 1.39 eV; (0/−1) at 1.52 eV. That puts (+1/0) 0.28 eV and (0/−1) 0.15 eV below HSE06's conduction-band bottom.", "At a charge of +1, it has 4 P at 2.49 Å, where Ge had 4 P at 2.34 Å. At a charge of 0, with one unpaired electron and 66% of the atoms' spin on two P and one Sb, it has 4 P at 2.53 to 2.59 Å, where Ge had 4 P at 2.34 Å. At a charge of −1, it has 4 P at 2.55 to 2.62 Å, where Ge had 4 P at 2.34 Å, and lies 0.5 Å off the site, and one P atom has moved 0.7 Å away from the defect's site.", "The charge 0 is stable by only 0.02 eV, which is within this method's error, so it may not be stable at all. The level (0/−1) lies so near the conduction-band bottom that the charge −1 may not be stable."]}, "run_times": {"this_property": ["Our DFT code, r²SCAN DFPT permittivity and Born charges with their ground state, 2 runs (8 atoms): 2.7 min (147 k-points, 256-point k-mesh for the field's response in a reduced basis) and 15 min (600 k-points, 1,152-point non-uniform k-mesh for the field's response in a reduced basis) on 16 vCPUs (Intel Xeon).", "Our DFT code, RPA@r²SCAN dielectric matrix at one q-point with its ground state (8 atoms, 4 k-points, 749 empty bands, 150 eV screening cutoff): 12 s on 16 vCPUs (Intel Xeon).", "Our DFT code, DD-RSH-CAM single point (8 atoms, 75 k-points): 20 s on 16 vCPUs (AMD EPYC).", "Our DFT code, DD-RSH-CAM's screened stand-in single point with band energies (8 atoms, 75 k-points, bands at 3 k-points): 85 s on 16 vCPUs (AMD EPYC).", "Our DFT code, r²SCAN single point (8 atoms, 75 k-points): 7 s on 4 vCPUs (Intel Xeon).", "Our DFT code, HSE06 single point with band energies (8 atoms, 75 k-points, bands at 3 k-points): 31 s on 16 vCPUs (AMD EPYC).", "Our DFT code, r²SCAN single point with band energies (8 atoms, 5×5×5 k-mesh, bands at 4 k-points): 11 s on 4 vCPUs (Intel Xeon).", "Our DFT code, r²SCAN DFPT Γ-point phonons, permittivity and Born charges with their ground state (8 atoms, 147 k-points, 256-point k-mesh for the field's response in a reduced basis): 2.2 min on 16 vCPUs (AMD EPYC).", "pydefect, finite-size charge corrections, 10 runs: 2 to 4 s each on 4 vCPUs (Intel Xeon), summing to 24 s.", "Its runs, timed or not, include those on the perfect crystal, and the semilocal search for the defect's structures."]}}